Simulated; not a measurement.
{"material": "amorphous In₂O₃", "defect": "interstitial Ag", "method": "These results are calculated by density functional theory, in the hybrid HSE06 unless a key names another functional. The film is modelled by 6 periodic cells, with no surface, which were chosen from 8 for a low energy and a wide gap. First the learned potential PET-MAD-S 1.6 quenched them from the melt at about 60 K/ps, with springs to keep hot anions from pairing. r²SCAN then aged each by keeping whichever of over 100 local disturbances lowered it, and r²SCAN+rVV10 relaxed it to zero stress. Plain r²SCAN then relaxed its atoms once more. Each site is a random hollow of a cell. The film only relaxes about the defect, and isn't melted or annealed with it, so an impurity that was there during growth may be bonded otherwise. The search can move the defect by a bond or more, and to another place at each charge. Our plane-wave PAW DFT code relaxed each charge at fixed volume and spin, first in r²SCAN (500 eV) from distorted starts and from the neighbouring charges' structures, and then in HSE06 (450 eV) from the best of those, at the k-point (¼, ¼, ¼), with Γ too for the band edges. Spin–orbit coupling and zero-point motion are left out. Charged cells have Kumagai and Oba's correction, and vertical levels that of Gake et al., both in our own code, with the film's dielectric constants from perturbation theory in r²SCAN, at Γ in one to three of its cells.", "known_error": "In our tests, mostly on vacancies, H and main-group guests in oxides and nitrides, a site's thermodynamic level in HSE06 moved by 0.05 eV in VASP at the same structures (root mean square), by 0.2 in a cell four times as large, and by 0.2 with 60% more starts, which moved a mean of six sites by 0.1. Most hardly moved, and a few by 1 eV or more. Those starts moved HSE06's vertical levels by 0.4 eV, and formation energies in both HSE06 and r²SCAN by 0.2, apart from two sites in Si₃N₄. Where we compared them, HSE06's gaps of such cells lay from about 1.5 eV under measured ones (SiO₂ and AlN) to about 1 over (Nb₂O₅), so whether a level near an edge is in a real film's gap isn't settled.", "check_against_measurements": "In HSE06, eleven vertical levels in amorphous oxides were 0.9 eV from measured absorption, photoemission and detrapping energies (root mean square), which misses our bar of 0.6, though an absorption also has the attraction that these leave out. The error in a change was 1.2 eV, against 2.1 for predicting none. HSE06's thermodynamic levels in two silicate glasses failed against redox potentials in melts: under 80% of pairs were in order, and changes were worse than predicting none. A melt compensates each charge and these cells don't, and the errors follow the defect's charge, by about 1 eV for each unit.", "definitions": "A level is the Fermi level at which two relaxed charges are equal in energy, whatever barrier lies between them. A vertical level keeps the atoms of its first charge, and has no attraction between electron and hole. Each method's edges are its own highest filled and lowest empty levels of the same cell with nothing added. They can be tail states, and they and the film's own traps can lie on the miscoordinated atoms that a fast quench leaves. U is the level at which a charge gains an electron less that at which it loses one. It is given only at sites where every carrier is on or beside the defect, and the spin on the Ag changes in both steps with no bond between anions made or broken, so its mean needn't be the difference of the mean levels. A carrier counts as spread if under about half of it lies in a sphere of 15 atoms' volume. So small a cell can't hold a shallow, hydrogen-like state. A state with no unpaired electron is spin-restricted. Each method has its own state of each charge, which is the lowest that it found, except that one with a spread carrier has to be 0.7 eV lower to count, and one with a carrier trapped elsewhere 0.5 eV. Charges that weren't tried can be lower, as the film itself can trap further carriers. A bond is any contact within 0.45 Å of the covalent radii's sum that no third atom bridges at over 80°. Formation energies have the Fermi level at the method's own valence edge, and exchange atoms with fcc Ag. They leave out what the glass itself gained, where undoing the defect shows a gain. If the Ag held all the change, its formal valence would be the charge. An atom's spin or share is that in its Voronoi cell.", "charges_tried": ["+3", "+2", "+1", "0", "−1"], "site": "2 of 6", "place_angstrom": [8.54, 6.62, -0.15], "the_host_cells_atoms_by_number_of_bonds_in_r2scan": {"In": {"5": 19, "6": 22, "7": 1}, "O": {"3": 18, "4": 45}}, "structure_before_relaxing_made_from_the_r2scan_host": {"lattice_angstrom": [[11.011, 0.068, -0.165], [0.068, 11.144, -0.133], [-0.165, -0.133, 11.095]], "positions_angstrom": {"In1": [7.03, -0.02, 6.07], "In2": [4.35, 1.04, 2.38], "In3": [1.5, 3.74, 6.11], "In4": [4.07, 0.59, 5.66], "In5": [9.76, 1.9, 5.85], "In6": [2.06, 3.99, 1.46], "In7": [8.96, 6.76, 9.19], "In8": [4.43, 3.68, 4.16], "In9": [1.28, 1.37, 3.25], "In10": [10.32, 9.56, 10.02], "In11": [4.22, 0.92, 9.65], "In12": [7.34, 2.62, 3.41], "In13": [8.69, 1.76, 9.04], "In14": [-0.02, 4.13, 9.11], "In15": [7.25, 8.34, 1.1], "In16": [4.7, 8.83, 3.57], "In17": [3.18, 4.11, 9.5], "In18": [10.09, 4.4, 3.82], "In19": [7.63, 0.73, 0.72], "In20": [4.25, 5.98, 6.35], "In21": [1.49, 9.85, 4.96], "In22": [9.9, 9.94, 6.85], "In23": [6.92, 6.03, 3.45], "In24": [5.56, 6.45, 9.33], "In25": [1.92, 6.56, 4.07], "In26": [0.68, 6.75, 7.15], "In27": [6.13, 3.58, 0.26], "In28": [6.62, 7.95, 6.31], "In29": [1.81, 6.92, 10.54], "In30": [9.26, 10.92, 3.19], "In31": [5.74, 3.12, 7.5], "In32": [9.79, 3.22, 0.81], "In33": [9.64, 7.81, 4.27], "In34": [10.13, 6.5, 1.19], "In35": [7.06, 9.64, 9.37], "In36": [8.12, 4.97, 6.66], "In37": [1.24, 9.05, 1.87], "In38": [1.43, 0.95, 7.62], "In39": [1.14, 0.89, 10.77], "In40": [4.53, 5.98, 1.22], "In41": [3.15, 8.77, 7.74], "In42": [4.33, 9.76, 0.11], "O43": [5.11, 10.19, 2.05], "O44": [9.52, 5.24, 10.54], "O45": [8.65, 11.01, 9.92], "O46": [2.85, 0.16, 3.95], "O47": [2.54, 7.28, 6.13], "O48": [4.61, 4.86, 8.09], "O49": [2.59, 8.57, 3.64], "O50": [8.52, 7.2, 2.42], "O51": [8.08, 10.14, 1.71], "O52": [0.18, 7.49, 3.02], "O53": [2.35, 1.99, 9.32], "O54": [7.79, 3.33, 7.94], "O55": [5.53, 1.05, 7.16], "O56": [5.88, -0.08, 10.57], "O57": [8.72, 9.61, 4.87], "O58": [3.71, 6.19, 10.29], "O59": [3.35, 0.65, 0.51], "O60": [6.16, 1.99, 1.69], "O61": [5.39, 7.1, 4.83], "O62": [9.91, 8.45, 8.28], "O63": [7.83, 2.53, 10.87], "O64": [9.98, 5.62, 7.68], "O65": [8.27, 4.38, 2.69], "O66": [6.4, 5.63, 0.02], "O67": [8.12, 6.62, 5.2], "O68": [0.27, 2.66, 4.56], "O69": [1.69, 4.87, 7.91], "O70": [3.0, 2.7, 2.93], "O71": [0.55, 10.55, 0.57], "O72": [0.06, 2.7, 7.42], "O73": [5.48, 9.96, 5.2], "O74": [7.41, 9.51, 7.35], "O75": [1.59, 7.82, 8.71], "O76": [5.72, 7.46, 2.23], "O77": [2.99, 4.85, 5.04], "O78": [5.36, 1.8, 4.26], "O79": [8.74, 3.63, 5.21], "O80": [0.32, 10.54, 3.27], "O81": [2.81, 2.13, 6.41], "O82": [2.68, 5.85, 2.25], "O83": [4.92, 7.66, 7.63], "O84": [0.08, 0.13, 6.09], "O85": [0.31, 5.56, 5.18], "O86": [8.73, 0.65, 7.25], "O87": [5.87, 4.4, 5.75], "O88": [5.76, 8.32, 10.48], "O89": [10.94, 4.69, 1.92], "O90": [8.12, 1.07, 4.62], "O91": [10.43, 2.46, 10.0], "O92": [9.04, 1.66, 2.17], "O93": [0.21, 7.83, 0.25], "O94": [3.97, 3.93, 0.47], "O95": [3.68, 10.12, 9.2], "O96": [0.08, 8.41, 5.86], "O97": [0.82, 2.22, 1.38], "O98": [8.41, 8.28, 10.51], "O99": [1.36, 4.76, 10.62], "O100": [7.26, 6.47, 7.96], "O101": [0.39, 10.95, 8.88], "O102": [2.91, 8.42, 0.78], "O103": [5.14, 2.74, 9.5], "O104": [5.55, 4.65, 2.72], "O105": [2.72, 10.44, 6.56], "Ag106": [8.54, 6.62, -0.15]}}, "gap_in_hse06_ev": 2.09, "gap_in_r2scan_ev": 1.08, "levels": [{"charges": "+3/+2", "above_valence_edge_in_hse06_ev": 0.96, "below_conduction_edge_in_hse06_ev": 1.14, "above_valence_edge_in_r2scan_ev": 0.35}, {"charges": "+2/+1", "above_valence_edge_in_hse06_ev": 1.0, "below_conduction_edge_in_hse06_ev": 1.1, "above_valence_edge_in_r2scan_ev": 0.39}, {"charges": "+1/0", "above_valence_edge_in_hse06_ev": null, "below_conduction_edge_in_hse06_ev": null, "notes_on_hse06": ["Here there is no value, as a carrier is spread over the cell at charge 0."]}, {"charges": "0/−1", "above_valence_edge_in_hse06_ev": null, "below_conduction_edge_in_hse06_ev": null, "notes_on_hse06": ["Here there is no value, as a carrier is spread over the cell at charge 0 and −1."]}], "vertical_levels": [{"from_charge": "+3", "to_charge": "+2", "above_valence_edge_in_hse06_ev": 2.18, "below_conduction_edge_in_hse06_ev": -0.09, "notes_on_hse06": ["Here it lies within the conduction band."]}, {"from_charge": "+2", "to_charge": "+3", "above_valence_edge_in_hse06_ev": -0.26, "below_conduction_edge_in_hse06_ev": 2.35, "notes_on_hse06": ["Here it lies within the valence band."]}, {"from_charge": "+2", "to_charge": "+1", "above_valence_edge_in_hse06_ev": 2.56, "below_conduction_edge_in_hse06_ev": -0.47, "notes_on_hse06": ["Here it lies within the conduction band."]}, {"from_charge": "+1", "to_charge": "+2", "above_valence_edge_in_hse06_ev": -0.17, "below_conduction_edge_in_hse06_ev": 2.26, "notes_on_hse06": ["Here it lies within the valence band."]}], "u_by_charge_in_hse06_ev": {"+2": 0.04}, "states_in_hse06": [{"charge": "+3", "unpaired_electrons": 0, "carriers": "on or beside the defect", "lowest_of_the_charges_tried_at_fermi_levels": "below 0.96 eV", "formation_energy_in_r2scan_ev": -1.06, "correction_included_in_hse06_ev": 1.62, "bonds_of_the_added_Ag": "O at 1.99, O at 1.99, O at 2.00, O at 2.04, O at 2.47 Å", "other_minima": [{"uncorrected_energy_over_this_in_hse06_ev": 0.61, "unpaired_electrons": 2}], "unpaired_electrons_tried_in_either_method": [0, 2], "starts": {"HSE06": 2, "r²SCAN": 21}, "largest_force_ev_per_angstrom": 0.015, "relaxed_positions_of_atoms_that_moved_over_0.15_angstrom": {"In7": [9.11, 6.97, 9.11], "In13": [9.34, 1.52, 8.87], "In22": [9.79, 9.83, 6.67], "In27": [5.85, 3.61, 0.59], "In28": [6.54, 8.19, 5.99], "In39": [1.27, 0.94, 10.86], "In40": [4.3, 6.17, 1.29], "O44": [9.59, 5.45, 10.44], "O54": [7.94, 3.26, 8.06], "O61": [5.35, 7.1, 4.69], "O62": [10.03, 8.64, 8.31], "O63": [7.71, 2.88, 10.99], "O65": [8.18, 4.38, 2.86], "O66": [6.58, 5.53, -0.11], "O71": [0.7, 10.54, 0.58], "O83": [5.09, 7.66, 7.51], "O91": [10.43, 2.68, 10.11], "O94": [3.84, 4.04, 0.49], "O100": [7.34, 5.95, 8.4], "O101": [0.24, 11.27, 9.03], "O104": [5.46, 4.71, 2.6], "Ag106": [7.68, 4.49, -1.43]}}, {"charge": "+2", "unpaired_electrons": 1, "carriers": "on or beside the defect", "lowest_of_the_charges_tried_at_fermi_levels": "above 0.96 eV and below 1.00 eV", "formation_energy_in_r2scan_ev": -0.71, "correction_included_in_hse06_ev": 0.9, "bonds_of_the_added_Ag": "O at 2.11, O at 2.13, O at 2.20, O at 2.26, O at 2.38 Å", "atoms_with_most_spin": [{"atom": "Ag106", "spin": 0.46}, {"atom": "O54", "spin": 0.16, "from_the_added_atom_angstrom": 2.1, "bonds": "Ag at 2.11, In at 2.18, In at 2.24, In at 2.33 Å"}, {"atom": "O63", "spin": 0.15, "from_the_added_atom_angstrom": 2.1, "bonds": "Ag at 2.13, In at 2.13, In at 2.23, In at 2.25 Å"}, {"atom": "O100", "spin": 0.12, "from_the_added_atom_angstrom": 2.3, "bonds": "In at 2.12, In at 2.15, In at 2.17, Ag at 2.26 Å"}], "unpaired_electrons_tried_in_either_method": [1], "starts": {"HSE06": 1, "r²SCAN": 24}, "largest_force_ev_per_angstrom": 0.017, "relaxed_positions_of_atoms_that_moved_over_0.15_angstrom": {"In7": [9.09, 6.99, 9.07], "In10": [10.31, 9.7, 10.09], "In13": [9.24, 1.56, 8.91], "In22": [9.79, 9.86, 6.68], "In27": [5.91, 3.56, 0.52], "In28": [6.53, 8.15, 6.05], "In39": [1.27, 0.95, 10.85], "O44": [9.59, 5.49, 10.42], "O54": [7.91, 3.23, 7.96], "O62": [10.02, 8.67, 8.3], "O63": [7.78, 2.75, 11.02], "O91": [10.44, 2.69, 10.1], "O100": [7.33, 6.14, 8.26], "O101": [0.22, 11.29, 9.03], "Ag106": [7.77, 4.54, -1.4]}}, {"charge": "+1", "unpaired_electrons": 0, "carriers": "on or beside the defect", "lowest_of_the_charges_tried_at_fermi_levels": "above 1.00 eV", "formation_energy_in_r2scan_ev": -0.32, "correction_included_in_hse06_ev": 0.38, "bonds_of_the_added_Ag": "O at 2.23, O at 2.24, O at 2.26, O at 2.37 Å", "other_minima": [{"uncorrected_energy_over_this_in_hse06_ev": 0.06, "unpaired_electrons": 0}], "unpaired_electrons_tried_in_either_method": [0, 2], "starts": {"HSE06": 2, "r²SCAN": 14}, "largest_force_ev_per_angstrom": 0.02, "relaxed_positions_of_atoms_that_moved_over_0.15_angstrom": {"In7": [9.05, 6.98, 9.0], "In10": [10.39, 9.69, 10.07], "In22": [9.81, 9.91, 6.71], "In27": [5.97, 3.53, 0.45], "In32": [9.85, 3.02, 0.89], "In39": [1.31, 0.89, 10.82], "O44": [9.7, 5.53, 10.36], "O62": [9.98, 8.67, 8.29], "O101": [0.47, 11.09, 9.03], "Ag106": [7.92, 4.72, -1.27]}}, {"charge": "0", "unpaired_electrons": 1, "carriers": "some spread over the cell", "bonds_of_the_added_Ag": "O at 2.23, O at 2.25, O at 2.27, O at 2.37 Å", "atoms_with_most_spin": [{"atom": "In33", "spin": 0.02, "from_the_added_atom_angstrom": 6.5, "bonds": "O at 2.10, O at 2.10, O at 2.12, O at 2.15, O at 2.26 Å"}], "unpaired_electrons_tried_in_either_method": [1], "starts": {"HSE06": 2, "r²SCAN": 17}, "largest_force_ev_per_angstrom": 0.018, "relaxed_positions_of_atoms_that_moved_over_0.15_angstrom": {"In7": [9.05, 6.98, 8.99], "In10": [10.39, 9.69, 10.06], "In22": [9.8, 9.91, 6.71], "In27": [5.97, 3.54, 0.45], "In32": [9.85, 3.02, 0.9], "In39": [1.31, 0.9, 10.82], "O44": [9.71, 5.53, 10.35], "O62": [9.99, 8.67, 8.29], "O101": [0.47, 11.09, 9.02], "Ag106": [7.93, 4.72, -1.27]}}, {"charge": "−1", "unpaired_electrons": 0, "carriers": "some spread over the cell", "bonds_of_the_added_Ag": "O at 2.23, O at 2.25, O at 2.28, O at 2.36 Å", "other_minima": [{"uncorrected_energy_over_this_in_hse06_ev": 0.06, "unpaired_electrons": 0}], "unpaired_electrons_tried_in_either_method": [0], "starts": {"HSE06": 3, "r²SCAN": 18}, "largest_force_ev_per_angstrom": 0.012, "relaxed_positions_of_atoms_that_moved_over_0.15_angstrom": {"In7": [9.05, 6.98, 8.99], "In22": [9.8, 9.9, 6.7], "In27": [5.97, 3.54, 0.46], "In32": [9.84, 3.02, 0.9], "In39": [1.31, 0.9, 10.82], "O44": [9.72, 5.53, 10.35], "O62": [10.0, 8.66, 8.29], "O101": [0.47, 11.09, 9.02], "Ag106": [7.93, 4.72, -1.26]}}]}